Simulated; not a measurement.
{"material": "amorphous Ti₀.₆La₀.₄O₁.₈ on 4H-SiC", "family": "amorphous insulators on GaN and silicon carbide", "design": {"channel": "4H-SiC", "host": "Ti", "guest": "La", "share": 0.4, "nitrogen": 0}, "what": "one cell of amorphous Ti₀.₆La₀.₄O₁.₈", "formula": "La14Ti21O63", "method": "Quenched from the melt with the learned potential PET-MAD, which also gave the vibrations, and relaxed with its cell in r²SCAN (our DFT code). The gap with vibrations is from one snapshot, so its difference from the gap at rest is noisy. A gap is at Γ. It passes over one filled level for every 20 anions, and up to as many empty ones that are spread over fewer than ten atoms. The optical permittivity is from r²SCAN in VASP.", "check_against_measurements": {"summary": "Barriers for holes were compared with 18 photoemission values from three groups, mostly of simple oxides on GaN. A change of insulator within one group's values was 0.63 eV off, against 1.03 eV for predicting no change, but among the metal oxides alone it was hardly better than predicting no change. Barriers for electrons failed the same check (1.6 eV off, no better than no change), and oxynitrides, the interface's own dipole and the other properties are unchecked.", "properties": {"barrier for holes": {"bar": "missed, with an error in a change of 0.63 eV, where 0.5 was allowed and predicting no change gives 1.03", "least_change_taken_as_resolved": "0.65 eV"}}, "failed": {"barrier for electrons": "an error in a change of 1.63 eV, against a bar of 0.50 and 1.60 for predicting no change"}}, "known_limit": "Against 12 measured cases on GaN and SiC, ten of this method's conduction edges were within about 0.8 eV, as often high as low. MgO's was about 3 eV too low, and that of an oxide of Al and Ti 1.5 eV too high. So a change in the barrier for electrons between insulators was no better than predicting none.", "caveats": ["By our own rule, a cell is partly crystallised if its cations' strongest Bragg peak is over half a perfect crystal's. Glassy ones have 0.15 to 0.4 of it, and some lie between.", "The hybrid's gaps of these glasses can miss those of real films by about 2 eV either way. Silica's is 9.9 eV against a measured 8.9 (Afanas'ev and Stesmans, 2000), and MgO's barriers on GaN are 2.3 eV for holes and 0.1 for electrons, against a measured 1.2 and 2.8 (Supardan and colleagues, 2019)."], "quench_ps": 13.8, "partly_crystallised": false, "density_g_cm3": 4.744, "optical_permittivity_zz": 4.331, "gap_ev": {"r2scan": 3.508, "hse06": 4.689, "dielectric_dependent_pbe0": 5.273, "dielectric_dependent_pbe0_with_vibrations": 5.149}, "cations": {"La": {"anions_around": 7.5, "median_bond_angstrom": 2.526}, "Ti": {"anions_around": 5.095, "median_bond_angstrom": 1.903}}, "largest_force_left_ev_angstrom": 0.022, "structure_from_learned_potential": {"lattice_angstrom": [[11.133, 0.0, 0.0], [0.0, 11.133, 0.0], [0.0, 0.0, 11.133]], "sites_fractional": [["La", 0.3758, 0.1564, 0.4802], ["O", 0.0625, 0.7093, 0.8725], ["O", 0.5624, 0.777, 0.8634], ["O", 0.1881, 0.0958, 0.1198], ["La", 0.1313, 0.9637, 0.6612], ["Ti", 0.8571, 0.3709, 0.1528], ["Ti", 0.7557, 0.2297, 0.7021], ["Ti", 0.573, 0.8923, 0.5212], ["O", 0.3886, 0.1592, 0.7626], ["O", 0.9107, 0.6689, 0.3594], ["O", 0.6925, 0.0883, 0.2449], ["Ti", 0.5293, 0.6963, 0.3315], ["O", 0.8188, 0.8304, 0.8325], ["O", 0.3641, 0.3261, 0.3057], ["O", 0.8368, 0.0924, 0.0448], ["Ti", 0.4876, 0.639, 0.8812], ["Ti", 0.2411, 0.227, 0.7406], ["O", 0.4805, 0.7516, 0.5162], ["La", 0.5379, 0.4172, 0.1973], ["Ti", 0.2939, 0.7682, 0.502], ["O", 0.8429, 0.4515, 0.4986], ["O", 0.9485, 0.9608, 0.2573], ["O", 0.9379, 0.3942, 0.0169], ["O", 0.9403, 0.2276, 0.2], ["Ti", 0.6798, 0.1696, 0.4105], ["La", 0.4908, 0.3526, 0.8286], ["O", 0.5524, 0.9571, 0.6835], ["O", 0.4489, 0.5587, 0.7431], ["Ti", 0.8506, 0.4688, 0.6598], ["La", 0.5716, 0.5333, 0.5694], ["La", 0.523, 0.9732, 0.2153], ["O", 0.1504, 0.4981, 0.9363], ["O", 0.2432, 0.7789, 0.6538], ["O", 0.7708, 0.8557, 0.0928], ["La", 0.018, 0.2781, 0.4526], ["La", 0.8965, 0.8596, 0.4519], ["O", 0.7099, 0.2963, 0.0957], ["Ti", 0.8159, 0.5413, 0.3569], ["O", 0.9963, 0.5457, 0.7045], ["O", 0.8541, 0.5926, 0.8882], ["La", 0.4468, 0.9693, 0.8788], ["O", 0.8067, 0.0637, 0.7127], ["O", 0.7861, 0.63, 0.6591], ["O", 0.1536, 0.7675, 0.4049], ["O", 0.9022, 0.3003, 0.6736], ["Ti", 0.8575, 0.0883, 0.2336], ["Ti", 0.2564, 0.2142, 0.2186], ["O", 0.3465, 0.6405, 0.9704], ["O", 0.2775, 0.3786, 0.7809], ["O", 0.2371, 0.9027, 0.8762], ["O", 0.1848, 0.3353, 0.1164], ["O", 0.6198, 0.8371, 0.3546], ["Ti", 0.3529, 0.73, 0.1268], ["O", 0.6723, 0.6116, 0.4011], ["Ti", 0.6782, 0.1596, 0.0022], ["La", 0.0493, 0.1844, 0.0031], ["O", 0.9409, 0.4368, 0.289], ["O", 0.1652, 0.1787, 0.3447], ["O", 0.5866, 0.5315, 0.9498], ["O", 0.3801, 0.7802, 0.2926], ["O", 0.6717, 0.2289, 0.8527], ["O", 0.5566, 0.044, 0.4405], ["O", 0.724, 0.8652, 0.5786], ["O", 0.4629, 0.5377, 0.3721], ["O", 0.9775, 0.8069, 0.6462], ["Ti", 0.3273, 0.4485, 0.4317], ["O", 0.6609, 0.2072, 0.5761], ["La", 0.1001, 0.5966, 0.2866], ["La", 0.1708, 0.9571, 0.3042], ["O", 0.1612, 0.4292, 0.4161], ["La", 0.2123, 0.5789, 0.7292], ["O", 0.4072, 0.3803, 0.0221], ["Ti", 0.2686, 0.462, 0.0474], ["O", 0.1931, 0.1936, 0.5888], ["O", 0.0034, 0.9405, 0.9711], ["O", 0.1297, 0.1416, 0.8205], ["Ti", 0.996, 0.558, 0.9644], ["O", 0.1928, 0.7916, 0.1194], ["O", 0.4262, 0.8596, 0.0638], ["Ti", 0.908, 0.7003, 0.746], ["O", 0.681, 0.9968, 0.9032], ["O", 0.3654, 0.0882, 0.2742], ["O", 0.2861, 0.5605, 0.1789], ["O", 0.7488, 0.504, 0.1965], ["O", 0.844, 0.1421, 0.4026], ["O", 0.3028, 0.946, 0.4932], ["O", 0.6953, 0.4075, 0.703], ["La", 0.7296, 0.6582, 0.044], ["O", 0.4063, 0.3703, 0.5493], ["O", 0.6311, 0.3078, 0.3552], ["Ti", 0.7133, 0.9367, 0.74], ["O", 0.9741, 0.6276, 0.1023], ["O", 0.0445, 0.9934, 0.4852], ["Ti", 0.8311, 0.9346, 0.9742], ["O", 0.5276, 0.1173, 0.0365], ["O", 0.5356, 0.6569, 0.1715], ["Ti", 0.1279, 0.8334, 0.9659], ["O", 0.2923, 0.5946, 0.5197]]}, "structure_after_r2scan": {"lattice_angstrom": [[11.167, -0.02, -0.337], [-0.02, 11.147, -0.004], [-0.337, -0.004, 11.14]], "sites_fractional": [["La", 0.3734, 0.158, 0.485], ["O", 0.0533, 0.711, 0.8751], ["O", 0.5669, 0.7616, 0.8899], ["O", 0.1741, 0.0943, 0.1255], ["La", 0.1367, 0.9607, 0.6575], ["Ti", 0.8546, 0.3691, 0.1504], ["Ti", 0.7575, 0.2426, 0.7108], ["Ti", 0.5765, 0.9023, 0.5187], ["O", 0.382, 0.1538, 0.7589], ["O", 0.9142, 0.667, 0.3557], ["O", 0.6935, 0.0781, 0.2513], ["Ti", 0.5367, 0.6967, 0.3285], ["O", 0.8167, 0.8357, 0.8261], ["O", 0.3631, 0.3277, 0.3098], ["O", 0.832, 0.0907, 0.0482], ["Ti", 0.4825, 0.6292, 0.8981], ["Ti", 0.2343, 0.2249, 0.7415], ["O", 0.4892, 0.757, 0.5141], ["La", 0.5357, 0.4205, 0.1974], ["Ti", 0.3041, 0.7654, 0.5086], ["O", 0.8559, 0.4476, 0.4982], ["O", 0.9452, 0.9639, 0.2558], ["O", 0.9262, 0.3913, 0.0127], ["O", 0.9427, 0.2302, 0.2007], ["Ti", 0.6846, 0.1682, 0.4103], ["La", 0.4862, 0.3516, 0.8248], ["O", 0.5571, 0.952, 0.6827], ["O", 0.4476, 0.5582, 0.753], ["Ti", 0.8527, 0.474, 0.6586], ["La", 0.5678, 0.5538, 0.5801], ["La", 0.514, 0.9747, 0.215], ["O", 0.1393, 0.4895, 0.929], ["O", 0.2498, 0.7774, 0.6569], ["O", 0.7779, 0.8472, 0.0891], ["La", 0.0219, 0.2862, 0.4456], ["La", 0.8875, 0.8568, 0.4419], ["O", 0.708, 0.2883, 0.1008], ["Ti", 0.8185, 0.5394, 0.358], ["O", 0.9958, 0.5563, 0.7031], ["O", 0.8465, 0.5889, 0.8753], ["La", 0.4517, 0.9593, 0.8729], ["O", 0.8201, 0.0815, 0.7422], ["O", 0.7832, 0.6361, 0.6473], ["O", 0.1713, 0.7568, 0.4], ["O", 0.9039, 0.3139, 0.6954], ["Ti", 0.8565, 0.0925, 0.2353], ["Ti", 0.2508, 0.2127, 0.2216], ["O", 0.3343, 0.6356, 0.9643], ["O", 0.2731, 0.3788, 0.7746], ["O", 0.2305, 0.9017, 0.8731], ["O", 0.1793, 0.3326, 0.1141], ["O", 0.6251, 0.8398, 0.3562], ["Ti", 0.3479, 0.7305, 0.1249], ["O", 0.6775, 0.6102, 0.401], ["Ti", 0.6738, 0.1555, 0.9993], ["La", 0.0389, 0.1826, 0.9978], ["O", 0.9435, 0.437, 0.29], ["O", 0.1688, 0.1784, 0.3504], ["O", 0.582, 0.5163, 0.9633], ["O", 0.3878, 0.7844, 0.2834], ["O", 0.666, 0.2331, 0.8539], ["O", 0.5533, 0.0483, 0.4378], ["O", 0.7344, 0.8978, 0.5741], ["O", 0.4651, 0.5415, 0.3725], ["O", 0.9755, 0.8114, 0.6446], ["Ti", 0.337, 0.4493, 0.4346], ["O", 0.6764, 0.1984, 0.5766], ["La", 0.1002, 0.5939, 0.2794], ["La", 0.1681, 0.954, 0.3057], ["O", 0.1696, 0.4364, 0.4168], ["La", 0.2129, 0.5822, 0.7367], ["O", 0.3989, 0.3764, 0.0198], ["Ti", 0.2617, 0.4565, 0.044], ["O", 0.185, 0.1918, 0.5878], ["O", 0.0004, 0.945, 0.9713], ["O", 0.1282, 0.142, 0.8229], ["Ti", 0.9876, 0.5513, 0.9564], ["O", 0.1886, 0.7909, 0.1175], ["O", 0.4181, 0.858, 0.0581], ["Ti", 0.9064, 0.7078, 0.7416], ["O", 0.6781, 0.9955, 0.901], ["O", 0.3622, 0.09, 0.2746], ["O", 0.2839, 0.5592, 0.1731], ["O", 0.7474, 0.5007, 0.1973], ["O", 0.851, 0.1502, 0.4024], ["O", 0.3088, 0.9445, 0.497], ["O", 0.6941, 0.4118, 0.6963], ["La", 0.7341, 0.6522, 0.0394], ["O", 0.4184, 0.3684, 0.5546], ["O", 0.6338, 0.3038, 0.3525], ["Ti", 0.7245, 0.9536, 0.7382], ["O", 0.9675, 0.6194, 0.0948], ["O", 0.0475, 0.9767, 0.4768], ["Ti", 0.8303, 0.9338, 0.9762], ["O", 0.5252, 0.107, 0.0285], ["O", 0.5362, 0.6555, 0.1699], ["Ti", 0.1237, 0.8376, 0.9631], ["O", 0.3153, 0.5936, 0.5317]]}, "run_times": ["r²SCAN and HSE06 on the channel's crystal in our DFT code (8 atoms): 8 s on 16 vCPUs (Intel Xeon).", "melt, quench and vibrations of the glass with PET-MAD, 6 runs (98 atoms): 758 to 932 s each on 4 vCPUs (Intel Xeon).", "r²SCAN relaxation of the glass in our DFT code, 6 runs (98 atoms): 260 to 879 s each on 16 vCPUs (AMD EPYC, Intel Xeon).", "levels of the glass in our DFT code, once with HSE06 and twice with dielectric-dependent PBE0, 6 runs (98 atoms): 252 to 942 s each on 16 vCPUs (AMD EPYC, Intel Xeon).", "melt and quench of the insulator on the channel with PET-MAD, 10 runs (278 atoms): 784 to 2,990 s each on 16 vCPUs (AMD EPYC, Intel Xeon).", "r²SCAN relaxation of the stack in our DFT code, 10 runs (374 atoms): 285 to 459 s each on 16 vCPUs (Intel Xeon)."]}